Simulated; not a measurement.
{"formula": "Sr2Au2Sb", "space_group": "Immm", "property": "plasma frequency and Fermi velocity", "method": {"name": "r²SCAN+rVV10", "program": "The DFT code and BoltzTraP2 26.3.1", "known_error": "In our tests on 28 metals, its plasma frequencies missed the measured ones by 13% in the median and were mostly too high, most of all in the magnets Fe and FeSn, at 1.7 and 2.6 times the measured."}, "notes": ["BoltzTraP2 interpolated the bands from 724 irreducible k-points. The sums over the Fermi surface are at 300 K, without spin–orbit coupling. The plasma frequency is Drude's, unscreened. All electrons are taken to have one mean free path λ, which isn't calculated. Correlations that make electrons heavier are left out."], "values": {"plasma_frequency_eV": 4.44, "rms_fermi_velocity_1e5_m_per_s": 7.17, "resistivity_times_mean_free_path_1e-16_ohm_m2": 20.0, "lowest_plasma_frequency_eV": 2.96, "highest_plasma_frequency_eV": 5.61, "resistivity_times_mean_free_path_along_best_axis_1e-16_ohm_m2": 14.8, "resistivity_times_mean_free_path_along_worst_axis_1e-16_ohm_m2": 29.3}, "structure": {"cell": {"a": 4.625, "b": 6.656, "c": 8.784}, "sites": [["Sr", "4i", 0, 0, 0.2911], ["Au", "4g", 0, 0.2926, 0], ["Sb", "2b", 0, 0.5, 0.5]], "relaxed_in": "r²SCAN+rVV10", "starting_structure": "a calculated one from the Alexandria database"}, "ground_state": {"method": "r²SCAN+rVV10", "program": "dft", "energy_above_hull_meV_per_atom": 101, "magnetic_order": "none"}, "notes_on_the_results": {"notes": ["The plasma frequency is 5.61 eV along b, 4.33 along a and 2.96 along c, with a root mean square of 4.44. On their own k-mesh, these sums have 0.40 states per eV and atom at the Fermi level.", "The resistivity times λ is 14.8 × 10⁻¹⁶ Ω m² along b, 20.6 along a and 29.3 along c, with a harmonic mean of 20.0."]}, "run_times": {"this_property": ["r²SCAN+rVV10 single point with band energies (5 atoms, 360 k-points, bands at 102 k-points): 16 s on 4 vCPUs (AMD EPYC).", "r²SCAN+rVV10 single point with band energies, 4 runs (5 atoms, 360 k-points): from 11 s (bands at 244 k-points) to 12 s (bands at 320 k-points) on 16 vCPUs (AMD EPYC), summing to 45 s.", "BoltzTraP2, band interpolation and Boltzmann transport, 3 runs (5 atoms, 2 bands): from 8 s (102 irreducible k-points) to 8 s (724 irreducible k-points) on 4 vCPUs (Intel Xeon), summing to 24 s.", "Together these used 15 vCPU-minutes."]}}